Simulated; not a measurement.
{"formula": "MnFe2O4", "space_group": "Fd-3m", "property": "the electronic and static permittivities, Born charges and optical vibrations at Γ", "method": {"name": "the dielectric response, starting from the crystal as relaxed in PBE+U (U = 3.9 eV on Mn and 3.5 eV on Fe)", "program": "our DFT code", "run_in": "PBE+U", "as_run": ["Our DFT code calculated the response to a field and the vibrations at Γ by perturbation theory in PBE+U, for the relaxed crystal, in its magnetic order."], "by_quantity": ["birefringence: PBE+U, of the electrons alone, at long wavelengths; in size", "refractive index: PBE+U, of the electrons alone, at long wavelengths"], "in_general": "Perturbation theory gives the electronic permittivity and, except in most magnets, the Born charges. Where it can't take the ground state's functional, another stands in. Harmonic vibrations give the ions' part. Against measurements, r²SCAN's electronic permittivity was typically 5% off (HSE06's 2%), at worst 31% high or 66% low, and the top frequency 3%. Across 120 crystals, r²SCAN's static permittivity was typically 4% off below 20, and 21% above. Our DFT code gives the electrons' response and force constants. A repeat uses VASP. Our own scripts take slopes where runs give only forces or Berry phases, impose symmetry and sum rules, find the modes, and apply Gonze and Lee's formulas.", "caveats": ["In our tests r²SCAN's ε∞ was 7% above measurement in GaAs, but 29% in Cu₂O, whose band edge has d states.", "It is calculated as a normal spinel, with all the Mn on the tetrahedral sites. Real samples are partly inverted."]}, "notes": ["Our DFT code calculated the response to a field and the vibrations at Γ by perturbation theory in PBE+U, for the relaxed crystal, in its magnetic order."], "caution": "Some of these results are doubtful; see the notes after them.", "structure": {"origin_choice": 2, "cell": {"a": 8.642}, "sites": [["Mn", "8a", 0.125, 0.125, 0.125], ["Fe", "16d", 0.5, 0.5, 0.5], ["O", "32e", 0.2615, 0.2615, 0.2615]], "relaxed_in": "PBE+U (U = 3.9 eV on Mn and 3.5 eV on Fe)", "starting_structure": "a measured one from the Crystallography Open Database"}, "values": {"electronic_permittivity": 6.4, "static_permittivity": 20.0, "refractive_index": 2.529, "birefringence": 0, "lowest_optical_vibration_at_Γ_in_cm⁻¹": 119, "highest_vibration_at_Γ_without_the_longitudinal_shift_in_cm⁻¹": 599, "highest_vibration_at_Γ_with_the_longitudinal_shift_in_cm⁻¹": 599}, "notes_on_the_results": {"notes": ["Electronic permittivity ε∞, with the ions held: 6.40. Well below the gap and above the vibrations, the mean gives a refractive index of 2.529. In PBE+U, whose gaps are usually too narrow, the least direct gap is only 1.04 eV, so the index and the figures that follow from it may be too large. In our tests r²SCAN's ε∞ was 7% above measurement in GaAs, but 29% in Cu₂O, whose band edge has d states.", "Born charges in e, as means over directions: Mn +2.31, Fe +3.49 (principal values +2.65, +2.65 and +5.16), O −2.32.", "Static permittivity, with the ions free and the cell held: 20.0. Of the 13.6 that the ions add to the mean, 11.8 comes from the vibration at 277 cm⁻¹ (kinetic energy 58% O, 30% Fe and 13% Mn). The lowest vibration that adds 0.1 or more is at 168 cm⁻¹ (46% Mn and 46% Fe), and adds 0.27. The polar vibrations' mean frequency, weighted by what each adds and taken over inverse squares, is 280 cm⁻¹.", "Optical vibrations at Γ, without the longitudinal shift, in cm⁻¹: 119 (×3), 168* (×3), 182 (×3), 193 (×2), 277* (×3), 290 (×3), 319 (×3), 319 (×2), 331* (×3), 386, 427 (×3), 433 (×2), 487* (×3), 525 (×3), 579, 599. Those marked * are infrared-active. The lowest one's kinetic energy is 93% Fe, and the highest one's 100% O. With the field that a long polar wave brings, the polar vibrations reach 563 cm⁻¹ at most, so the highest frequency is still the 599 of one that isn't polar."], "on_the_method": {"caveats": ["In PBE+U, whose gaps are usually too narrow, the least direct gap is only 1.04 eV, so the index and the figures that follow from it may be too large."]}}, "run_times": {"this_calculation": ["Our DFT code, PBE+U DFPT Γ-point phonons, permittivity and Born charges with their ground state (14 atoms, 5×5×5 k-mesh, 8×8×8 k-mesh for the field's response in a reduced basis, spin-polarised): 2.8 min on 16 vCPUs (Intel Xeon)."]}}